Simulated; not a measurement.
{"formula": "Rb3NaFe2Cl8", "space_group": "C2/m", "property": "relaxed structure and formation energy", "method": {"name": "r²SCAN+U+rVV10 (U = 2.5 eV on Fe)", "program": "dft", "known_error": "On oxides and halides with a U in our tests, it missed measured formation enthalpies by 0.03 eV per atom and volumes by 2% on average. Its competing phases and elements may have used any of our builds. Put on one zero, their energies agreed within 0.13 meV per atom in nine of ten, but about one magnetic run in fifty ended in another state."}, "notes": ["A learned potential took the relaxation's first steps, and DFT finished it. No distortion of lower symmetry was looked for, except any that an order of spins or orbitals brings, so the crystal may be unstable against one.", "The hull is built from a list of measured and predicted phases of these elements, in the same method. Most of those were relaxed by a learned potential and then loosely by DFT, which in a few left the potential's cell as it was.", "The energies of the metals with a U, and of O₂, F₂ and Cl₂, each have a shift that is fitted to measured formation enthalpies.", "A label such as Rb1 counts that element's sites, in the structure's order.", "The formation energy is relative to bcc Rb, bcc Na, Fe's fitted energy and Cl₂'s fitted energy.", "Our list of phases has no other structure of this formula, so none was compared.", "Its gap is called direct or indirect in the zone of the magnetic cell, which is twice as large as the crystal's primitive cell and folds its bands.", "In our tests on five chlorides and bromides, the gap in r²SCAN with a U was up to 1.5 eV too narrow.", "r²SCAN+U+rVV10 can choose the wrong magnetic order, or give one to a crystal that really has none.", "With a U, an order of the d orbitals can distort a crystal far more than it really does."], "caution": "Some of these results are doubtful; see the notes after them.", "structure": {"cell": {"a": 12.476, "b": 7.174, "c": 9.085, "beta": 91.18}, "sites": [["Rb", "2a", 0, 0, 0], ["Rb", "4i", 0.3402, 0, 0.6175], ["Na", "2c", 0, 0, 0.5], ["Fe", "4i", 0.3303, 0, 0.1954], ["Cl", "4i", 0.1714, 0, 0.3282], ["Cl", "4i", 0.2907, 0, 0.9528], ["Cl", "8j", 0.0748, 0.2542, 0.698]], "relaxed_in": "r²SCAN+U+rVV10 (U = 2.5 eV on Fe)", "before_relaxation": {"source": "a calculated one from the Alexandria database", "space_group": "P-3m1", "cell": {"a": 7.386, "c": 9.312}, "sites": [["Rb", "1a", 0, 0, 0], ["Rb", "2d", "1/3", "2/3", 0.3696], ["Na", "1b", 0, 0, 0.5], ["Fe", "2d", "1/3", "2/3", 0.7884], ["Cl", "2d", "1/3", "2/3", 0.0288], ["Cl", "6i", 0.1687, 0.8313, 0.6865]]}}, "values": {"formation_energy_eV_per_atom": -1.768, "energy_above_hull_meV_per_atom": 54, "band_gap_eV": 2.98, "gap_is_direct": true, "least_direct_gap_eV": 2.98, "density_g_per_cm3": 2.76, "volume_Å3_per_atom": 29.04, "magnetic_order": "antiferromagnetic", "kind_of_order_is_decided_in_this_method": true, "net_moment_μB_per_formula_unit": 0.0, "dimensions_of_bonding": 3, "is_polar": false, "nearest_neighbours_Å": {"Fe–Cl": 2.25, "Na–Cl": 2.67, "Rb–Cl": 3.12}, "neighbours": {"Rb1": "8 Cl (4 at 3.44, 2 at 3.63 and 2 at 3.66 Å)", "Rb2": "10 Cl at 3.12 to 3.86 Å and 1 Fe at 3.83 Å", "Na": "6 Cl (2 at 2.67 and 4 at 2.71 Å) [NaCl₆ octahedron, angles 83 to 97°]", "Fe": "4 Cl (1 at 2.25, 2 at 2.32 and 1 at 2.34 Å) [FeCl₄ tetrahedron, angles 99 to 121°]", "Cl1 and Cl3": "1 Fe at 2.32 to 2.34 Å, 1 Na at 2.67 to 2.71 Å and 4 Rb at 3.33 to 3.86 Å", "Cl2": "1 Fe at 2.25 Å and 2 Rb at 3.12 and 3.66 Å"}, "lowest_mixture_of_other_formulas": [{"formula": "Rb2FeCl4", "space_group": "I4/mmm", "share_of_atoms": 0.5, "formation_energy_eV_per_atom": -1.847, "structure_is_by_analogy": true}, {"formula": "RbFeCl3", "space_group": "C2/c", "share_of_atoms": 0.357, "formation_energy_eV_per_atom": -1.681, "structure_is_from": "the Materials Project"}, {"formula": "NaCl", "space_group": "Fm-3m", "share_of_atoms": 0.143, "formation_energy_eV_per_atom": -2.091, "structure_is_from": "the Materials Project"}], "energy_above_that_mixture_meV_per_atom": 54}, "notes_on_the_results": {"notes": ["The crystal's relaxation began in space group P-3m1 with 14 atoms in the primitive cell, and didn't keep that symmetry.", "Through its 6 Cl, Na shares corners with 6 Fe. Through its 4 Cl, Fe shares corners with 3 Na. That count leaves out Rb.", "Occupations of the d shells' natural orbitals, out of 1 for each spin, with U = 2.5 eV on Fe: Fe, majority 1.00 × 4, 0.99 and minority 0.99, 0.10 × 2, 0.07, 0.04.", "The electrons with a U may settle in several states, and this is the lowest that a search found in this cell. The orbitals with a U have less symmetry than the starting structure, and the atoms were free to follow."]}, "run_times": {"relaxation_and_ground_state": ["The learned potential PET-OMat, first guess at the structure, which DFT may not use (14 atoms): 13 s on 4 vCPUs (Intel Xeon).", "r²SCAN+U+rVV10 single point (14 atoms, 36 k-points, spin-polarised): 82 s on 4 vCPUs (Intel Xeon).", "r²SCAN+U+rVV10 search for the lowest filling of the orbitals, 3 runs (spin-polarised, light settings): from 83 s (28 atoms, 4 k-points) to 7.1 min (14 atoms, 9 k-points) on 4 vCPUs (Intel Xeon), summing to 14 min.", "r²SCAN+U+rVV10 single point, 8 runs (14 atoms): from 11 s (18 k-points, light settings) to 1.7 min (36 k-points, spin-polarised) on 4 vCPUs (Intel Xeon), summing to 5.1 min.", "r²SCAN+U+rVV10 single point, 18 runs (spin-polarised): from 8 s (28 atoms, 12 k-points, light settings) to 40 s (28 atoms, 48 k-points) on 16 vCPUs, summing to 5.4 min.", "r²SCAN+U+rVV10 relaxation, 2 runs (14 atoms, spin-polarised): 28 s (36 k-points, 9 steps) and 43 s (30 k-points, 8 steps) on 16 vCPUs (Intel Xeon).", "r²SCAN+U+rVV10 single point with band energies, 2 runs (28 atoms, 48 k-points, spin-polarised): 72 s (bands at 21 k-points) and 99 s (bands at 51 k-points) on 16 vCPUs (Intel Xeon).", "Together these used 3.9 vCPU-hours."]}}